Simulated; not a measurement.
{"formula": "Ru2MnSi", "space_group": "Fm-3m", "property": "magnetic moments under pressure", "method": {"name": "r²SCAN, from cells of slightly less and more volume with the shape and atoms relaxed, at 0 K", "program": "dft", "known_error": "In our tests of r²SCAN on three strongly magnetic metals, the net moment's fall with pressure was within 12% of the measured one in two of them, but three times too small in YFe₂, and in 29 crystals whose d ln m/d ln V was 1 or more, another meta-GGA found no magnetic order in half, and typically differed by a factor of two in the rest."}, "notes": ["The remaining notes are on the crystal's structure and ground state.", "r²SCAN can give a metal moments that are too large, or that the real one lacks, and can choose the wrong order."], "caution": "The crystal's structure or ground state is in some doubt; see the notes after the results.", "values": {"log_moment_slope_with_log_volume": 0.74, "hydrostatic_bulk_modulus_GPa": 257}, "structure": {"cell": {"a": 5.883}, "sites": [["Ru", "8c", 0.25, 0.25, 0.25], ["Mn", "4a", 0, 0, 0], ["Si", "4b", 0.5, 0.5, 0.5]], "relaxed_in": "r²SCAN", "starting_structure": "a calculated one from the Materials Cloud three-dimensional crystals database, as copied in the data set Massive Atomic Diversity"}, "ground_state": {"method": "r²SCAN", "program": "dft", "energy_above_hull_meV_per_atom": 0, "magnetic_order": "antiferromagnetic"}, "notes_on_the_results": {"notes": ["With 2% less and more volume (steps of 0.02 in ln V), and the shape and atoms relaxed, in the same magnetic order, the pressure changes by +5.39 and −4.89 GPa, which is a bulk modulus of 257 GPa.", "The integral of the spin density's size, which is 1.00 μB per atom, changes by −1.47% when squeezed and by +1.49% when stretched, so d ln m/d ln V is 0.74.", "The remaining notes are on the crystal's structure and ground state.", "In its magnetic order, a distortion shifts atoms by up to 0.01 Å, which is averaged out in the structure that is given."]}, "run_times": {"this_property": ["r²SCAN relaxation in a fixed cell, 5 runs (8 atoms, 864 k-points, spin-polarised): from 11 s (1 step) to 26 s (3 steps) on 16 vCPUs, summing to 93 s."]}}